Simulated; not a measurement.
{"step": "Ti(NH2)CpCl2* → TiCpCl2* + NH2*", "abbreviations": {"Cp": "cyclopentadienyl, C5H5"}, "face": "TiN(100)", "about": "Part of a network of reactions for the thermal atomic layer deposition of TiN on itself. The slab was cut from the crystal at rev-vdW-DF2's lattice (a = 4.230 Å), and is 6.4 Å thick, with its lowest 50% of atoms held and N and Ti outermost. In rev-vdW-DF2 it had the lowest surface energy of 6 endings with the film's own formula, of 6 low-index faces that aren't polar, each in its smallest cell. In rev-vdW-DF2's tests of this slab with Cl, CO and an adatom, a finer k-mesh than the energies' moved an energy of adsorption by up to 0.03 eV (1.4%), a wider cell (where the site was the same) by 0.010 eV (0.5%), and more held layers by 0.12 eV (6.2%), where the percentages are of those energies' mean size. Its low work function can bring the program's warning of density in the vacuum, but 7.5 Å more vacuum moved the energies of NH₃, NH₂ and Br by under 0.001 eV (0.1% of their binding). Vibrations are taken on a rigid slab, so by the reduced mass the stretch of a bond to one of its N, other than H's, can be a quarter or more too low.", "method": "Plane-wave PAW DFT in our DFT code. rev-vdW-DF2 made the structures and vibrations, from starts that learned potentials proposed, and r²SCAN+rVV10, optB88-vdW and RPBE are single points on those structures. optB88-vdW is close kin to rev-vdW-DF2, so their agreement shows little, and RPBE has no dispersion, so it binds large fragments too weakly. A star marks what is adsorbed. Each fragment is alone in its cell on a clean face, where a film that grows is crowded and rough. Energies are electronic, with no zero-point energy unless they say so. The slab is Ti48N48, with its lowest 48 atoms held, in a cell of 1.07 nm² by 25 Å, with a dipole correction. Its k-mesh is 2×2 shifted for structures and 3×3 for energies, which are extrapolated from a Gaussian smearing of 0.2 eV. Each energy had a search for lower electronic states. rev-vdW-DF2's also tested for a magnet, and the other methods have spin only where it found one. Wavenumbers are with the slab held still, so by the reduced mass the stretch of a bond to one of its atoms is too low, by up to about half where that atom is much the lighter. Reactants and products are each at their lowest found, and apart, from runs that aren't among those timed here. Atoms count as bonded within 1.22 times the sum of their covalent radii plus 0.1 Å, and hollows of different stacking aren't told apart.", "search": "The learned potential PET-MAD began 18 scans and 40 guesses with the bonds half made, and refined the lowest, which it also tried at 24 other places. Another learned potential climbed from 32 copies of the lowest tops. DFT tried 1 of the lowest paths, and a lower one may exist. Moves between sites and conformers are taken to be faster than the step. One calculator jumped between all these structures, which is the likely cause of any warning on its trajectory's energy.", "known_errors": ["Against 15 barriers of small molecules on Ru, Rh, Ir and NiAl, derived from measurements (three are those of functionals that match molecular beams, one of them RPBE), the mean absolute error was 0.41 eV (46% of the mean size) in rev-vdW-DF2, 0.50 (55%) in r²SCAN+rVV10, 0.35 (39%) in optB88-vdW and 0.16 (18%) in RPBE. On average rev-vdW-DF2 put the 7 from the gas 0.56 eV (77%) too low, the 5 splittings on the surface 0.29 eV (31%) too low and the 3 recombinations 0.28 eV (22%) too high. In rev-vdW-DF2, 29 differences between them of over 0.2 eV (0.87 on average) were 58% off, and 86% had the right sign. So rev-vdW-DF2 missed our pass mark (0.2 eV and 25%, with differences under 50% off and 85% right in sign). RPBE met it. Trends between faces are barely tested. No measured case had a halogen, a precursor or a large ligand, or was on Mo or a silicide.", "In all 26 whole reactions that were checked against tabulated enthalpies (of metal halides, carbonyls and RuO₄), all four methods put the way from the gaseous precursor to the film too far uphill, by a mean 1.6 to 1.9 eV a molecule (47% to 57% of the mean size). Their spread doesn't show this error, and how it's shared among the steps is unknown.", "A random 162 steps were searched again on PET-MAD alone, about three times as hard and from another seed. In rev-vdW-DF2 its top was over 0.1 eV lower (about 14% of a typical barrier) in 24, and that much higher in 11. Only 10 of the lower ones were converged saddles that lead to the products, and those were at most 0.5 eV lower.", "As a test of the program alone, VASP made r²SCAN+rVV10 single points on the same structures for 1099 steps of smaller fragments without spin. Its barriers differed from our DFT code's by a mean 0.004 eV (0.6% of their mean size), and by at most 0.03."], "outcome": "The top is a saddle that was converged on DFT's forces, with a negative curvature along its mode. DFT relaxations from its two sides gave the structures before and after it. Those could stop at 0.05 eV/Å, so either may be a shelf and no true minimum.", "top_above_the_reactants_eV": {"rev-vdW-DF2": 0.78, "r²SCAN+rVV10": 0.83, "optB88-vdW": 0.78, "RPBE": 0.77, "range": "0.06 eV, 8% of their mean size (0.05 eV without RPBE)"}, "reaction_energy_eV": {"rev-vdW-DF2": 0.41, "r²SCAN+rVV10": 0.41, "optB88-vdW": 0.4, "RPBE": 0.16, "range": "0.25 eV, 72% of their mean size (0.01 eV without RPBE)", "signs": "agree"}, "rates": {"about": "By transition-state theory, at kT/h over the highest in free energy of the top and the two sides, with no tunnelling, diffusion or count of equivalent paths. Where two fragments meet, a constant is per site, and is to be multiplied by both coverages. The adsorbate's atoms vibrate harmonically on a rigid slab, with imaginary modes and those under 50 cm⁻¹ raised to that, which understates the entropy of what is loosely bound.", "°C": [200, 300, 400], "forward": {"rev-vdW-DF2_zero_point_change_to_the_top_eV": -0.04, "rev-vdW-DF2_prefactor_over_the_top_at_300_°C_per_s": "6.7e+12", "log10_rate_constant_per_s": {"rev-vdW-DF2": [4.9, 6.3, 7.3], "r²SCAN+rVV10": [4.4, 5.9, 7.0], "optB88-vdW": [4.9, 6.3, 7.3], "RPBE": [5.1, 6.4, 7.4], "range": [0.7, 0.5, 0.4], "range_without_RPBE": [0.5, 0.4, 0.3]}}, "backward": {"rev-vdW-DF2_zero_point_change_to_the_top_eV": 0.04, "rev-vdW-DF2_prefactor_over_the_top_at_300_°C_per_s": "5.7e+11", "log10_rate_constant_per_s": {"rev-vdW-DF2": [7.3, 8.1, 8.6], "r²SCAN+rVV10": [6.9, 7.7, 8.3], "optB88-vdW": [7.3, 8.0, 8.5], "RPBE": [4.8, 6.0, 6.8], "range": [2.5, 2.1, 1.8], "range_without_RPBE": [0.4, 0.4, 0.3]}}}, "in_rev-vdW-DF2": {"apart": {"Ti(NH2)CpCl2*": "Ti to 1 N and 4 Ti; Cl to 1 Ti (×2); N to 1 Ti", "TiCpCl2*": "Ti to 1 N and 4 Ti; Cl to 1 Ti (×2)", "NH2*": "N to 1 Ti"}, "along_the_path": {"before": {"eV_against_the_top_on_the_structures_mesh": -0.8, "parting_Ti1–N14_Å": 2.12, "bonded": "Ti to 1 N and 4 Ti; Cl to 1 Ti (×2); N to 1 Ti"}, "top": {"eV_against_the_top_on_the_structures_mesh": 0.0, "parting_Ti1–N14_Å": 2.94, "bonded": "Ti to 1 N and 4 Ti; Cl to 1 Ti (×2); N to 1 Ti"}, "after": {"eV_against_the_top_on_the_structures_mesh": -0.27, "parting_Ti1–N14_Å": 3.69, "bonded": "Ti to 1 N and 4 Ti; Cl to 1 Ti (×2); N to 2 Ti"}}, "at_the_top": {"bonds_to_the_slab_Å": {"Ti1–N(s)": [2.07], "Ti1–Ti(s)": [3.03, 3.11, 3.12, 3.13], "Cl12–Ti(s)": [2.44], "Cl13–Ti(s)": [2.54], "N14–Ti(s)": [2.13]}, "own_bonds_Å": {"Ti1–C2": 2.38, "Ti1–C4": 2.36, "C2–C4": 1.42, "Ti1–C6": 2.4, "C4–C6": 1.43, "Ti1–C8": 2.44, "C6–C8": 1.42, "Ti1–C10": 2.42, "C2–C10": 1.42, "C8–C10": 1.42, "Ti1–Cl12": 2.46, "Ti1–Cl13": 2.41}, "bader_charge_e": -0.81, "bader_charges_e": {"Ti1": 1.59, "C2": -0.14, "C4": -0.15, "C6": -0.23, "C8": -0.1, "C10": -0.12, "Cl12": -0.66, "Cl13": -0.68, "N14": -1.21}, "work_function_eV": {"clean": 3.17, "with_it": 3.51}, "d_band_centre_of_the_bonded_atoms_when_clean_eV": 0.79, "largest_move_of_a_slab_atom_Å": 0.2, "wavenumbers_cm-1": "208i 59 77 92 98 118 171 174 177 188 229 248 263 267 298 325 350 402 553 584 587 595 689 775 787 808 826 831 872 899 998 1010 1052 1058 1123 1244 1357 1361 1420 1425 1481 3053 3133 3146 3159 3165 3352 3458", "structure_Å": "Ti1 0.00 0.00 2.19; C2 -1.07 -0.91 4.10; H3 -1.91 -0.36 4.53; C4 -1.15 -1.87 3.06; H5 -2.05 -2.22 2.57; C6 0.17 -2.32 2.78; H7 0.45 -3.16 2.13; C8 1.05 -1.63 3.66; H9 2.13 -1.74 3.67; C10 0.29 -0.76 4.47; H11 0.69 -0.07 5.20; Cl12 2.35 0.69 2.41; Cl13 -0.48 2.34 2.52; N14 -2.90 0.33 1.87; H15 -2.63 1.18 2.38; H16 -3.40 -0.29 2.52; Ti(s) -2.10 -0.35 0.03; Ti(s) 0.48 -2.09 -0.07; Ti(s) 2.19 0.46 -0.01; Ti(s) -0.34 2.17 -0.02; N(s) 0.04 0.04 0.12"}}, "run_times": ["a search for a fragment's poses with the learned potential PET-MAD (112 atoms): 765 s on 16 vCPUs (AMD EPYC).", "a search for a step's saddles with the learned potential PET-MAD (112 atoms): 738 s on 16 vCPUs (AMD EPYC).", "rev-vdW-DF2 search for a saddle and its ends in our DFT code, with the learned potential PET-MAD choosing the steps (112 atoms): 4,122 s on 16 vCPUs (Intel Xeon).", "rev-vdW-DF2 relaxation of a slab in our DFT code (96 atoms): 72 s on 16 vCPUs (Intel Xeon).", "rev-vdW-DF2 single point on a slab in our DFT code, with a search for lower electronic states, 2 runs (96 atoms): 53 to 339 s each on 16 vCPUs (AMD EPYC, Intel Xeon).", "r²SCAN+rVV10 single point on a slab in our DFT code, with a search for lower electronic states, 2 runs (96 to 112 atoms): 141 to 162 s each on 16 vCPUs (AMD EPYC).", "optB88-vdW single point on a slab in our DFT code, with a search for lower electronic states, 2 runs (96 to 112 atoms): 53 to 79 s each on 16 vCPUs (AMD EPYC).", "RPBE single point on a slab in our DFT code, with a search for lower electronic states, 2 runs (96 to 112 atoms): 63 to 125 s each on 16 vCPUs (AMD EPYC, Intel Xeon).", "searches for saddles and their ends with a learned potential, and not DFT (112 atoms): 14 s on one shared H100.", "rev-vdW-DF2 single point on a slab in our DFT code, with a search for lower electronic states (112 atoms): 643 s on 32 vCPUs (Intel Xeon).", "rev-vdW-DF2 force constants of an adsorbate by finite differences in our DFT code, 3 runs (112 atoms): 962 to 1,600 s each on 16 vCPUs (AMD EPYC, Intel Xeon)."]}